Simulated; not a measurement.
{"formula": "C15H16N2S", "space_group": "P-1", "property": "orbital make-up of the electronic states", "method": {"name": "r²SCAN+rVV10, with Löwdin's projections of the states", "program": "our DFT code", "known_error": "In our tests on 61 crystals, our DFT code and VASP agreed within 0.05 eV on a centre and 1 point on a share nine times in ten, but another choice of orbitals often changes a share by 10 to 60% of itself, and typically moves a centre by 0.1 eV, or by 0.3 for an early metal's d and 0.7 for a metal's p."}, "notes": ["Our DFT code projects the states on free atoms' orbitals, made orthogonal by Löwdin's method, and our own script averages over energy, so counts and shares are approximate.", "A shell's centre is the mean energy of the middle 80% of its filled states, over all its element's atoms, and its marks are the means around their 10% and 90% points. Its count includes its share of the bonds, so a formally empty shell has one too.", "Energies are from the valence-band top, and states are counted down to −12 eV. A shell may have gaps between its marks, so its centre is a mean and needn't be a level. Weight in a distant band can pull a mark far out, and the centre too.", "The shares of the highest filled and the lowest empty state are means over any states that are degenerate with them. Those within 0.3 eV can differ, since a flatter band nearby can outweigh that state.", "The rest of the states lies in shells that aren't named, such as most elements' outer s, or in no orbital, as between the atoms.", "The remaining notes are on the crystal's structure and ground state.", "In a crystal of molecules, the gap in r²SCAN+rVV10 was typically 35 to 45% narrower than by G₀W₀ in our tests."], "caution": "Some of these results are doubtful; see the notes after them.", "structure": {"cell": {"a": 8.284, "b": 8.803, "c": 9.782, "alpha": 111.75, "beta": 99.16, "gamma": 96.72}, "sites": [["C", "2i", 0.004, 0.4888, 0.2135], ["C", "2i", 0.0167, 0.1261, 0.8473], ["C", "2i", 0.0436, 0.6869, 0.6535], ["C", "2i", 0.0765, 0.113, 0.7191], ["C", "2i", 0.1069, 0.614, 0.7498], ["C", "2i", 0.1268, 0.3438, 0.4045], ["C", "2i", 0.1253, 0.1516, 0.9809], ["C", "2i", 0.1756, 0.5209, 0.2718], ["C", "2i", 0.2363, 0.4484, 0.369], ["C", "2i", 0.2474, 0.1265, 0.7251], ["C", "2i", 0.2906, 0.6505, 0.8144], ["C", "2i", 0.2963, 0.1722, 0.4957], ["C", "2i", 0.2928, 0.632, 0.231], ["C", "2i", 0.2953, 0.1644, 0.9866], ["C", "2i", 0.3565, 0.1522, 0.8597], ["H", "2i", -0.0112, 0.0875, 0.6147], ["H", "2i", 0.0437, 0.4562, 0.8636], ["H", "2i", 0.1165, 0.8886, 0.1598], ["H", "2i", 0.0785, 0.1606, 0.0802], ["H", "2i", 0.1275, 0.7677, 0.6237], ["H", "2i", 0.1197, 0.2872, 0.5903], ["H", "2i", 0.3133, 0.762, 0.3112], ["H", "2i", 0.2433, 0.6279, 0.1192], ["H", "2i", 0.3252, 0.5674, 0.869], ["H", "2i", 0.3295, 0.779, 0.8984], ["H", "2i", 0.3685, 0.4731, 0.4169], ["H", "2i", 0.3616, 0.6392, 0.727], ["H", "2i", 0.3792, 0.184, 0.0912], ["H", "2i", 0.4152, 0.0399, 0.5939], ["H", "2i", 0.4143, 0.5954, 0.2322], ["H", "2i", 0.4887, 0.1611, 0.8624], ["N", "2i", 0.1834, 0.2724, 0.5074], ["N", "2i", 0.3178, 0.1025, 0.5978], ["S", "2i", 0.41, 0.1305, 0.3618]], "relaxed_in": "r²SCAN+rVV10", "starting_structure": "a measured one from the Crystallography Open Database"}, "values": {"filled_shells": {"C 2p": {"electrons_per_atom": 2.8, "centre_eV": -4.77, "lower_mark_eV": -9.1, "upper_mark_eV": -1.1}, "H 1s": {"electrons_per_atom": 0.6, "centre_eV": -5.57, "lower_mark_eV": -9.4, "upper_mark_eV": -3.2}, "N 2p": {"electrons_per_atom": 3.7, "centre_eV": -6.07, "lower_mark_eV": -10.6, "upper_mark_eV": -0.7}, "S 3p": {"electrons_per_atom": 4.4, "centre_eV": -1.14, "lower_mark_eV": -4.7, "upper_mark_eV": -0.1}}, "shares_within_0.3_eV_of_the_valence_band_top_percent": {"S 3p": 58, "C 2p": 27, "N 2p": 11, "H 1s": 1, "the rest": 2}, "shares_within_0.3_eV_of_the_conduction_band_bottom_percent": {"C 2p": 76, "S 3p": 7, "N 2p": 7, "H 1s": 4, "the rest": 8}, "shares_of_the_highest_filled_state_percent": {"S 3p": 59, "C 2p": 28, "N 2p": 10, "H 1s": 1, "the rest": 1}, "shares_of_the_lowest_empty_state_percent": {"C 2p": 78, "S 3p": 6, "N 2p": 5, "H 1s": 4, "the rest": 8}}, "ground_state": {"method": "r²SCAN+rVV10", "program": "our DFT code", "energy_above_hull_meV_per_atom": 146, "magnetic_order": "none"}, "notes_on_the_results": {"notes": ["What a shell has below the lowest energy that is counted, as in the 2s bands of N, O and F, is left out, so its count can be short. That limit may run through a band here, so the marks and centres of N 2p may depend on it.", "The remaining notes are on the crystal's structure and ground state.", "Its volume ends 10% smaller than in the measured structure from which it began. The calculation leaves out thermal and zero-point expansion."]}, "run_times": {"this_property": ["Our DFT code, r²SCAN+rVV10 single point with density of states (68 atoms, 3×3×3 k-mesh, 7×7×7 k-mesh for the density of states): 2.0 min on 16 vCPUs (AMD EPYC)."]}}